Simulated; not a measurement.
{"formula": "Ti2PdSb", "space_group": "P4/mmm", "property": "orbital make-up of the electronic states", "method": {"name": "r²SCAN, with Löwdin's projections of the states", "program": "our DFT code", "known_error": "In our tests on 61 crystals, our DFT code and VASP agreed within 0.05 eV on a centre and 1 point on a share nine times in ten, but another choice of orbitals often changes a share by 10 to 60% of itself, and typically moves a centre by 0.1 eV, or by 0.3 for an early metal's d and 0.7 for a metal's p."}, "notes": ["Our DFT code projects the states on free atoms' orbitals, made orthogonal by Löwdin's method, and our own script averages over energy, so counts and shares are approximate.", "A shell's centre is the mean energy of the middle 80% of its filled states, over all its element's atoms, and its marks are the means around their 10% and 90% points. Its count includes its share of the bonds, so a formally empty shell has one too.", "Energies are from the Fermi level, and states are counted down to −12 eV, or −17 for Ti 3d, Sb 5s and Sb 5p. A shell may have gaps between its marks, so its centre is a mean and needn't be a level. Weight in a distant band can pull a mark far out, and the centre too.", "Densities of states are of both spins, and are converged to about 5%, except beside narrow peaks and in dips. Those at the Fermi level are averaged over about 0.1 eV, so beside a steep edge they take in its tail.", "The rest of the states lies in shells that aren't named, such as most elements' outer s, or in no orbital, as between the atoms. Most metals' empty p shells aren't projected on, so their neighbours' counts and shares take in part of that weight.", "These states are calculated without spin–orbit coupling, which would split Sb 5p.", "The remaining notes are on the crystal's structure and ground state.", "A non-collinear magnetic order, of which none was calculated, may be lower.", "r²SCAN can give a metal moments that are too large, or that the real one lacks, and can choose the wrong order."], "caution": "The crystal's structure or ground state is in some doubt; see the notes after the results.", "structure": {"cell": {"a": 4.041, "c": 4.228}, "sites": [["Ti", "2e", 0, 0.5, 0.5], ["Pd", "1a", 0, 0, 0], ["Sb", "1c", 0.5, 0.5, 0]], "relaxed_in": "r²SCAN", "starting_structure": "a calculated one from the Alexandria database"}, "values": {"filled_shells": {"Ti 3d": {"electrons_per_atom": 3.0, "centre_eV": -1.87, "lower_mark_eV": -4.7, "upper_mark_eV": -0.3}, "Pd 4d": {"electrons_per_atom": 9.3, "centre_eV": -3.67, "lower_mark_eV": -5.1, "upper_mark_eV": -2.0}, "Sb 5s": {"electrons_per_atom": 1.5, "centre_eV": -10.75, "lower_mark_eV": -11.6, "upper_mark_eV": -6.0}, "Sb 5p": {"electrons_per_atom": 3.7, "centre_eV": -4.38, "lower_mark_eV": -6.2, "upper_mark_eV": -1.6}}, "states_at_the_fermi_level_per_eV_per_atom": 0.38, "mean_states_per_eV_per_atom_in_ranges_from_the_fermi_level": {"−1.5 to 0 eV": 0.72, "−0.3 to 0 eV": 0.56, "0 to 0.3 eV": 0.6, "0 to 1.5 eV": 1.01}, "shares_at_the_fermi_level_percent": {"Ti 3d": 76, "Pd 4d": 9, "Sb 5p": 5, "Sb 5s": 1, "the rest": 9}, "states_at_the_fermi_level_per_eV_per_atom_of_its_element": {"Ti 3d": 0.58, "Pd 4d": 0.14, "Sb 5s": 0.009, "Sb 5p": 0.074}}, "ground_state": {"method": "r²SCAN", "program": "our DFT code", "energy_above_hull_meV_per_atom": 66, "magnetic_order": "antiferromagnetic"}, "notes_on_the_results": {"notes": ["Within 1.5 eV of the Fermi level the density of states, per eV and atom and averaged over about 0.1 eV, is highest (1.32) at the upper end of that range. Within 1.5 eV of the Fermi level it is lowest (0.38) at the Fermi level.", "The remaining notes are on the crystal's structure and ground state.", "In its magnetic order, a distortion strains the crystal by up to 0.5% and shifts atoms by up to 0.03 Å, which is averaged out in the structure that is given."]}, "run_times": {"this_property": ["Our DFT code, r²SCAN single point with density of states, 2 runs (16 atoms, 7×7×7 k-mesh, 14×14×14 k-mesh for the density of states, spin-polarised): 5.5 to 6.6 min each on 16 vCPUs (AMD EPYC)."]}}